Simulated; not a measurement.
{"formula": "BaPt3Si", "space_group": "P4mm", "property": "plasma frequency and Fermi velocity", "method": {"name": "r²SCAN", "program": "The DFT code and BoltzTraP2 26.3.1", "known_error": "In our tests on 28 metals, its plasma frequencies missed the measured ones by 13% in the median and were mostly too high, most of all in the magnets Fe and FeSn, at 1.7 and 2.6 times the measured."}, "notes": ["BoltzTraP2 interpolated the bands from 196 irreducible k-points. The sums over the Fermi surface are at 300 K, without spin–orbit coupling. The plasma frequency is Drude's, unscreened. All electrons are taken to have one mean free path λ, which isn't calculated. Correlations that make electrons heavier are left out."], "structure": {"cell": {"a": 4.25, "c": 5.462}, "sites": [["Ba", "1a", 0, 0, 0], ["Pt", "1b", 0.5, 0.5, 0.1309], ["Pt", "2c", 0.5, 0, 0.493], ["Si", "1b", 0.5, 0.5, 0.7005]], "relaxed_in": "r²SCAN", "starting_structure": "a calculated one, made by putting other elements into a structure from the Materials Project or the Crystallography Open Database and relaxing it with the learned potential PET-OMat"}, "values": {"plasma_frequency_eV": 3.42, "rms_fermi_velocity_1e5_m_per_s": 7.16, "resistivity_times_mean_free_path_1e-16_ohm_m2": 33.8, "lowest_plasma_frequency_eV": 3.32, "highest_plasma_frequency_eV": 3.62, "resistivity_times_mean_free_path_along_best_axis_1e-16_ohm_m2": 30.1, "resistivity_times_mean_free_path_along_worst_axis_1e-16_ohm_m2": 36.0}, "ground_state": {"method": "r²SCAN", "program": "dft", "energy_above_hull_meV_per_atom": 21, "magnetic_order": "none"}, "notes_on_the_results": {"notes": ["The plasma frequency is 3.32 eV in the ab plane and 3.62 along c, with a root mean square of 3.42. On their own k-mesh, these sums have 0.17 states per eV and atom at the Fermi level.", "The resistivity times λ is 36.0 × 10⁻¹⁶ Ω m² in the ab plane and 30.1 along c, with a harmonic mean of 33.8."]}, "run_times": {"this_property": ["r²SCAN single point with band energies, 3 runs (5 atoms, 567 k-points): from 16 s (bands at 84 k-points) to 35 s (bands at 320 k-points) on 4 vCPUs (AMD EPYC), summing to 69 s.", "BoltzTraP2, band interpolation and Boltzmann transport, 2 runs (5 atoms, 3 bands): 10 s (84 irreducible k-points) and 10 s (196 irreducible k-points) on 4 vCPUs (AMD EPYC).", "Together these used 5.9 vCPU-minutes."]}}